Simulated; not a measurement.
{"material": "amorphous As₂₂Ge₁₅Te₆₃", "nominal_atomic_percent": {"As": 22.0, "Ge": 15.0, "Te": 63.0}, "how_its_cells_were_made": "A learned potential (a NEP) cooled 6 melts of about 100 atoms (starting temperature 1200 K) at 0.7 K/ps, under 0.3 GPa, and another, PET-MAD, annealed them. VASP, in r²SCAN+rVV10 without spin, then relaxed each glass's atoms and volume at 0 K. The melts were cooled under a load, which was chosen to bring six trial glasses near their measured densities. So fast a quench leaves more disorder than a real glass has, and the composition may really crystallise or unmix.", "cell": "Number 5 of 6. One cell's values scatter about the glass's.", "atoms_in_the_cell": {"As": 22, "Ge": 15, "Te": 63}, "structure": {"method": "A learned potential's quench, last relaxed in r²SCAN+rVV10 by our DFT code.", "cubic_cell_side_angstrom": 14.95, "positions_angstrom": {"As": [[6.25, 2.76, 8.68], [14.73, 6.62, 11.26], [4.47, 13.06, 5.8], [9.95, 11.67, 8.63], [6.77, 10.12, 1.37], [7.85, 6.43, 8.34], [11.82, 14.48, 8.73], [9.05, 10.33, 2.27], [0.08, 9.79, 8.94], [10.15, 10.17, 6.71], [3.34, 12.51, 11.94], [2.13, 6.12, 7.91], [8.24, 11.28, 5.55], [8.18, 5.04, 13.32], [11.91, 0.92, 10.83], [7.6, 13.65, 1.97], [8.65, 4.2, 10.98], [7.15, 8.08, 14.89], [0.91, 12.14, 12.5], [11.6, 5.32, 9.2], [6.53, 4.91, 9.85], [10.47, 13.79, 4.18]], "Ge": [[13.55, 4.67, 14.71], [2.94, 8.73, 11.0], [9.05, 4.99, 6.72], [5.33, 8.74, 13.35], [12.91, 12.67, 10.04], [2.85, 10.0, 0.38], [11.56, 2.6, 5.36], [13.74, 5.45, 4.32], [9.77, 10.94, 14.95], [13.12, 2.97, 1.62], [8.72, 7.68, 4.9], [4.53, 3.52, 7.04], [11.13, 14.68, 0.6], [1.66, 4.68, 1.41], [3.61, 0.19, 4.69]], "Te": [[4.41, 1.98, 10.41], [9.32, 0.69, 2.61], [1.24, 0.57, 5.71], [8.6, 13.86, 6.06], [2.25, 11.66, 5.86], [5.26, 2.22, 4.85], [5.68, 8.84, 3.36], [11.11, 2.08, 14.24], [0.32, 3.4, 3.25], [13.88, 1.05, 9.15], [13.65, 0.48, 1.25], [14.69, 9.92, 2.95], [3.37, 14.42, 2.17], [3.73, 5.78, 2.52], [9.0, 9.05, 13.3], [6.26, 0.91, 12.25], [14.26, 9.06, 5.6], [0.42, 12.41, 9.18], [4.58, 6.14, 6.84], [5.64, 8.21, 10.87], [4.72, 11.36, 13.94], [11.0, 6.55, 5.92], [11.91, 4.17, 11.51], [12.6, 13.78, 12.45], [12.26, 11.58, 5.97], [5.81, 0.57, 1.45], [5.41, 4.08, 1.19], [12.47, 0.21, 5.11], [7.51, 5.22, 4.66], [9.81, 7.15, 9.97], [4.01, 14.25, 8.08], [2.36, 6.06, 10.8], [0.49, 14.69, 12.81], [12.23, 7.3, 1.64], [13.56, 3.78, 6.45], [2.09, 3.3, 7.87], [8.62, 1.59, 10.91], [13.91, 6.51, 8.77], [2.22, 3.17, 14.33], [0.15, 6.66, 0.56], [9.63, 2.48, 7.13], [6.48, 10.42, 7.27], [12.34, 11.46, 2.83], [3.39, 14.76, 13.29], [5.53, 4.76, 13.44], [12.36, 11.06, 14.88], [11.7, 10.36, 10.1], [11.6, 6.14, 13.89], [14.81, 9.24, 11.56], [3.25, 10.16, 2.98], [1.03, 6.8, 5.15], [8.37, 13.16, 14.44], [0.66, 13.24, 4.19], [7.89, 10.39, 9.68], [6.94, 12.97, 11.11], [3.02, 7.71, 14.05], [2.59, 9.17, 8.31], [9.52, 7.72, 2.22], [0.88, 11.67, 0.21], [11.03, 3.77, 3.07], [14.71, 3.46, 12.72], [6.69, 14.18, 8.66], [8.53, 2.91, 14.82]]}}, "density": {"method": "The volume that VASP's r²SCAN+rVV10 gave after the learned potential's quench.", "known_error": "It was about 4% under the measured density in 32 chalcogenide glasses and films.", "g_per_cm3": 5.36}, "thermal_conductivity": {"method": "Calculated by the harmonic theory of Allen and Feldman, in r²SCAN+rVV10 without spin, by our plane-wave PAW DFT code. That relaxed the cell's atoms again at its volume, to 0.003 eV/Å, and found its force constants by perturbation theory, at 300 eV and Γ. They were interpolated to 4×4×4 wavevectors, with the long-ranged forces of the Born charges. A mode's diffusivity sums its couplings to the others by the heat flux, and we gave that sum's delta function a Gaussian's standard deviation of 0.3 meV, which is four spacings of the lower half of the modes. The modes have Bose–Einstein statistics, and the structure is frozen at every temperature. Anharmonicity, the long free paths of sound waves, any electrons' heat and a film's interfaces are left out.", "known_error": "It usually reads low, and it failed its check on changes. For about 35 chalcogenide glasses and films at room temperature, it gave a median of about 0.75 of the measured value, and 0.6 to 1.15 for eight in ten. Most bulk selenides read about 0.7, as did Ge₂Sb₂Te₅, the best-measured film, while one laboratory's films and two Te-rich glasses mostly read high. It followed the changes among bulk Ge–Ga–Se glasses, but among like tellurides it did worse than assuming none. Other temperatures are unchecked, and many such glasses soften or crystallise below 600 K.", "at_300_k_w_per_m_k": 0.128, "along_x_y_and_z_at_300_k_w_per_m_k": [0.142, 0.128, 0.115], "by_temperature_w_per_m_k": {"100 K": 0.121, "150 K": 0.125, "200 K": 0.127, "250 K": 0.128, "300 K": 0.128, "400 K": 0.129, "500 K": 0.129, "600 K": 0.129}}, "dielectric_response": {"method": "Perturbation theory in r²SCAN+rVV10 by our DFT code, on one shifted k-point, with the ions' part from the harmonic modes at Γ. One soft mode can dominate that part in a cell.", "known_error": "These weren't checked against measurements, and defect levels in a quenched cell's gap can inflate them. In 99 chalcogenide cells the electronic constant was a median 6% above that of a method in VASP, and the static one 9%. In this cell, the program warned that the k-points may be too few for this response.", "electronic_dielectric_constant": 15.7, "static_dielectric_constant": 25.8, "mean_born_charges_e": {"As": 0.81, "Ge": 2.02, "Te": -0.76}}, "run_times": ["r²SCAN+rVV10 relaxation, perturbation theory with a field and Allen–Feldman sums in our DFT code (100 atoms): 3,228 s on 16 vCPUs (AMD EPYC)."]}